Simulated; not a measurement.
{"fragment": "SiFI2", "formula": "SiFI2", "face": "tetragonal WSi₂(112)", "about": "Part of a network of reactions for the thermal atomic layer deposition of WSi2 on itself. The slab was cut from the crystal at rev-vdW-DF2's lattice (a = 3.226, c = 7.858 Å), and is 8.4 Å thick, with its lowest 57% of atoms held and Si outermost. In rev-vdW-DF2 it had the lowest surface energy of 19 endings of 9 low-index faces that aren't polar, each in its smallest cell, at chemical potentials midway between those of the film's equilibria with its two neighbouring solids. In rev-vdW-DF2's tests of this slab with Cl, CO and an adatom, a finer k-mesh than the energies' moved an energy of adsorption by up to 0.005 eV (0.3%), a wider cell (where the site was the same) by 0.04 eV (2.4%), and more held layers by 0.09 eV (5.5%), where the percentages are of those energies' mean size. Its outer atoms shift off their symmetric places, in patterns that lie within 0.02 eV a cell of one another. The film is taken to be this form of the crystal, though it may grow in another, or be amorphous.", "method": "Plane-wave PAW DFT. rev-vdW-DF2 made the structures and vibrations, from starts that learned potentials proposed, and r²SCAN+rVV10, optB88-vdW and RPBE are single points on those structures. optB88-vdW is close kin to rev-vdW-DF2, so their agreement shows little, and RPBE has no dispersion, so it binds large fragments too weakly. A star marks what is adsorbed. Each fragment is alone in its cell on a clean face, where a film that grows is crowded and rough. Energies are electronic, with no zero-point energy unless they say so. The slab is W24Si60, with its lowest 48 atoms held, in a cell of 1.24 nm² by 25 Å, with a dipole correction. Its k-mesh is 2×2 shifted for structures and 3×3 for energies, which are extrapolated from a Gaussian smearing of 0.2 eV. Each energy had a search for lower electronic states. rev-vdW-DF2's also tested for a magnet, and the other methods have spin only where it found one. Free molecules and solids were relaxed in rev-vdW-DF2 too, in cells and meshes of their own, and each method has one cutoff for them and the slab. Atoms count as bonded within 1.22 times the sum of their covalent radii plus 0.1 Å, and hollows of different stacking aren't told apart. Wavenumbers are with the slab held still, so by the reduced mass the stretch of a bond to one of its atoms is too low, by up to about half where that atom is much the lighter.", "search": "The learned potential PET-MAD relaxed 112 starts, which were made by docking it at random sites. It then tried 64 changes to the lowest. Another learned potential relaxed 144 more starts. DFT relaxed 5 of the proposed structures.", "known_errors": ["Against 9 binding energies of H, O and small molecules on Ru, Rh and Ir, derived from measurements, the mean absolute error was 0.33 eV (29% of the mean size) in rev-vdW-DF2, 0.49 (43%) in r²SCAN+rVV10, 0.33 (29%) in optB88-vdW and 0.29 (25%) in RPBE. In rev-vdW-DF2, all of them were too strong. RPBE's error is mostly that of NH₃ and two alkanes, which it binds too weakly or not at all. In rev-vdW-DF2, 7 differences between them of over 0.2 eV (0.61 on average) were 25% off, and 100% had the right sign. So rev-vdW-DF2 missed our pass mark (0.2 eV and 25%, with differences under 50% off and 85% right in sign). Trends between faces are barely tested. No measured case had a halogen, a precursor or a large ligand, or was on Mo or a compound.", "A random 75 early fragments were searched again, about three times as hard and from another seed. In rev-vdW-DF2 that found a state over 0.1 eV lower (3% of a mean formation energy) in 6 of them, by at most 0.8 eV. The larger ones among them had had about 50 to 65 starts on PET-MAD, where later ones have 112."], "first_starts_that_became_something_else_on_PET-MAD": {"SiFI* + I*": 24, "SiI2* + F*": 4, "SiI* + F* + I*": 1, "SiF* + 2 I*": 1}, "formation_energy_eV": {"reaction": "HF(g) + SiH4(g) + 2 HI(g) → SiFI2* + 3.5 H2(g)", "rev-vdW-DF2": -3.99, "r²SCAN+rVV10": -4.21, "optB88-vdW": -4.02, "RPBE": -2.74, "range": "1.47 eV, 39% of their mean size (0.22 eV without RPBE)", "signs": "agree"}, "in_rev-vdW-DF2": {"bonded": "Si to 2 Si and 1 W; I to 1 Si (×2)", "bonds_to_the_slab_Å": {"Si2–W(s)": [2.45], "Si2–Si(s)": [2.79, 2.84], "I3–Si(s)": [2.72], "I4–Si(s)": [2.84]}, "own_bonds_Å": {"F1–Si2": 1.62, "Si2–I3": 2.73, "Si2–I4": 2.62}, "bader_charge_e": -0.35, "bader_charges_e": {"F1": -0.87, "Si2": 1.23, "I3": -0.36, "I4": -0.35}, "work_function_eV": {"clean": 4.63, "with_it": 4.47}, "d_band_centre_of_the_bonded_atoms_when_clean_eV": -0.31, "largest_move_of_a_slab_atom_Å": 0.7, "wavenumbers_cm-1": "23 28 43 64 85 92 164 174 188 246 329 793", "poses_and_their_eV_above_it_on_the_structures_mesh": [["Si to 2 Si and 1 W; I to 1 Si (×2)", 0.0], ["Si to 1 Si", 0.06], ["Si to 1 Si", 0.08]], "structure_Å": "F1 0.00 0.00 2.04; Si2 -0.74 1.24 1.31; I3 -3.05 0.71 2.65; I4 0.26 3.18 2.75; W(s) -1.07 1.64 -1.09; Si(s) 1.39 0.83 -0.53; Si(s) -3.02 0.34 -0.05; Si(s) 0.30 3.77 -0.02"}, "doubts": ["Some of these results are doubtful; see the notes after them."], "notes_on_the_results": {"doubts": ["It moves distant atoms of the slab by up to 0.47 Å, so its energy may include a change of the face itself.", "In DFT 1 of its 5 starts didn't stay whole, and the lowest of those became SiFI* + I*, so this minimum may be a high and short-lived one, whose energy is no guide to how strongly the face binds it."]}, "run_times": ["a search for a fragment's poses with the learned potential PET-MAD (88 atoms): 418 s on 16 vCPUs (AMD EPYC).", "relaxations with a learned potential, and not DFT (88 atoms): 22 s on one shared H100.", "rev-vdW-DF2 relaxation of a slab, 6 runs (84 to 88 atoms): 26 to 245 s each on 16 vCPUs (AMD EPYC, Intel Xeon).", "rev-vdW-DF2 single point on a slab, with a search for lower electronic states, 4 runs (84 to 88 atoms): 16 to 322 s each on 16 vCPUs (AMD EPYC, Intel Xeon).", "r²SCAN+rVV10 single point on a slab, with a search for lower electronic states, 2 runs (84 to 88 atoms): 82 to 148 s each on 16 vCPUs (AMD EPYC, Intel Xeon).", "optB88-vdW single point on a slab, with a search for lower electronic states, 2 runs (84 to 88 atoms): 29 to 49 s each on 16 vCPUs (AMD EPYC, Intel Xeon).", "RPBE single point on a slab, with a search for lower electronic states, 2 runs (84 to 88 atoms): 19 to 27 s each on 16 vCPUs (AMD EPYC).", "rev-vdW-DF2 force constants of an adsorbate by finite differences in the DFT code (88 atoms): 271 s on 16 vCPUs (AMD EPYC)."]}